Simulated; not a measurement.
{"formula": "YOF", "space_group": "P4/nmm", "property": "effective masses", "method": {"name": "r²SCAN without spin–orbit coupling or phonons, as the bare bands' conductivity masses, averaged over each edge's carriers at 300 K", "program": "The DFT code and BoltzTraP2 26.3.1", "known_error": "In our tests against HSE06 with spin–orbit coupling, r²SCAN's mean masses were 8% off for the electrons of 12 semiconductors and 13% off for the holes of nine, which were mostly too light."}, "notes": ["A carrier's mass is the harmonic mean over directions.", "The distance to the next band is the least at one k-point, among the states within 0.1 eV of the edge.", "Coordinates of k are in the reciprocal axes of the conventional cell.", "The remaining notes are on the crystal's structure and ground state.", "A real form can lie above another if it is made at high pressure or temperature. DFT can also misrank two forms, as r²SCAN puts rutile above anatase, and hcp Co above bcc.", "The gap in r²SCAN is typically 20 to 30% too narrow, by our tests."], "values": {"electron_mass_mₑ": 0.94, "electron_masses_by_direction_mₑ": {"in the ab plane": 0.87, "along c": 1.1}, "electron_density_of_states_mass_mₑ": 0.98, "effective_density_of_conduction_states_at_300_K_per_cm3": 2.5e+19, "conduction_bottom_at": "Γ", "distance_to_the_next_conduction_band_eV": 0.0, "hole_mass_mₑ": 1.9, "hole_masses_by_direction_mₑ": {"in the ab plane": 1.3, "along c": 29}, "hole_density_of_states_mass_mₑ": 8.9, "effective_density_of_valence_states_at_300_K_per_cm3": 6.6e+20, "valence_top_at": "near k = (0.24, 0.24, 0.48)", "distance_to_the_next_valence_band_eV": 0.32}, "structure": {"origin_choice": 2, "cell": {"a": 3.833, "c": 5.45}, "sites": [["Y", "2c", 0.25, 0.25, 0.2113], ["O", "2a", 0.75, 0.25, 0], ["F", "2b", 0.75, 0.25, 0.5]], "relaxed_in": "r²SCAN", "starting_structure": "a calculated one from the Materials Project"}, "ground_state": {"method": "r²SCAN", "program": "dft", "energy_above_hull_meV_per_atom": 17, "magnetic_order": "none"}, "notes_on_the_results": {"notes": ["The remaining notes are on the crystal's structure and ground state.", "The crystal lies 17 meV per atom above another structure of this formula, a measured one (COD 2106385) in space group R-3m."]}, "run_times": {"this_property": ["r²SCAN single point with band energies, 6 runs (6 atoms, 108 k-points): from 3 s (bands at 1 k-point) to 12 s (bands at 285 k-points) on 4 vCPUs (AMD EPYC), summing to 48 s.", "BoltzTraP2, band interpolation and Boltzmann transport (6 atoms, 4 bands, 573 irreducible k-points): 11 s on 4 vCPUs (AMD EPYC).", "Together these used 3.9 vCPU-minutes."]}}